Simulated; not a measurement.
{"material": "amorphous Si₈₂Ca₁₈ oxynitride with 62% N", "family": "silicate glasses and oxynitrides", "design": {"base": "Si", "second": "Ca", "second_percent": 18, "third": null, "third_percent": 0, "fourth": null, "fourth_percent": 0, "nitrogen": 62}, "nominal_atomic_percent": {"Ca": 7.53, "N": 36.05, "O": 22.1, "Si": 34.32}, "method": "The learned potential PET-MAD-S 1.6 cooled 6 melts of about 100 atoms (starting temperature 3600 to 4100 K) at 79 to 90 K/ps, with its pressure corrected to DFT's, to 45% of their starting temperature, and then to 300 K in a few ps. r²SCAN+rVV10 then relaxed each glass's atoms and volume at 0 K. Springs kept the hot anions from pairing. So fast a quench leaves more disorder than a real glass has, and the composition may really crystallise or unmix. VASP then calculated the cells in r²SCAN+rVV10 at one k-point, without spin. A cell counts as relaxed if no force is over 0.15 eV/Å. A learned potential proposes how the ions follow a strain or a field, and directions in which it slides are pinned. That can leave one cell's modulus a fifth too high. The moduli are Voigt's averages, an upper bound. Neighbours are counted within 1.32 times the cation's usual distance to its three nearest anions, and their means are over the cations. The mean bond length averages each kind of bond's median. The formation energy is from the elements' crystals and molecules, whose runs had their own cutoff and k-meshes, with no correction. The electrons' responses are plain r²SCAN's. The spectrum is of independent electrons on a finer mesh, with the empty bands raised by HSE06's shift. Tauc's line is fitted where α is 30,000 to 200,000 per cm, and no gap is given where it ends well below the cells' lowest transitions. The index is at 633 nm, from ε∞ in a finite field, with that spectrum's dispersion.", "check_against_measurements": {"summary": "Against measurements on dense films and bulk glasses of oxides and oxynitrides, this method's mean error, and its root-mean-square error in a change, were: density 1% low and 5% (45 cases); Young's modulus 18% low and 21% (29 cases); index 1% high and 3% (34 cases); dielectric constant κ 3% low and 37% (76 cases); Tauc gap 13% low and 23% (31 cases, and 1 with no value). Over amorphous materials of all sorts, they were 1% high and 2% for 50 bond lengths, and 1% high and 13% for 53 coordination numbers. No formation energy or thermal conductivity was compared.", "properties": {"density": {"bar": "met", "least_change_taken_as_resolved": "12%"}, "Young's modulus": {"bar": "missed, with an error in a change of 21% (23% among films), against a bar of 11% and 64% for predicting no change", "least_change_taken_as_resolved": "26%"}, "refractive index": {"bar": "missed, with an error in a change of 4.1% among films, against a bar of 3.5% and 19% for predicting no change", "least_change_taken_as_resolved": "7%"}, "dielectric constant κ": {"bar": "missed, with an error in a change of 37% (45% among films), against a bar of 15% and 90% for predicting no change", "least_change_taken_as_resolved": "45%"}, "Tauc gap": {"bar": "missed, with an error in a change of 23%, against a bar of 9% and 39% for predicting no change", "least_change_taken_as_resolved": "26%"}, "mean bond length": {"bar": "missed, with an error in a change of 2.7% among films, against a bar of 2% and 22% for predicting no change", "least_change_taken_as_resolved": "4%"}, "mean coordination number": {"bar": "missed, with an error in a change of 13% (15% among films), against a bar of 10% and 69% for predicting no change", "least_change_taken_as_resolved": "17%"}}}, "density_g_per_cm3": {"mean": 2.87, "standard_error": 0.047, "cells": 6}, "youngs_modulus_gpa": {"mean": 144.917, "standard_error": 7.483, "cells": 6}, "refractive_index": {"mean": 1.871, "standard_error": 0.012, "cells": 4}, "static_dielectric_constant": {"mean": 9.237, "standard_error": 0.296, "cells": 4}, "tauc_gap_ev": {"mean": 4.846, "standard_error": 0.152, "cells": 4}, "mean_coordination": {"mean": 4.402, "standard_error": 0.036, "cells": 6}, "mean_bond_length_angstrom": {"mean": 1.915, "standard_error": 0.011, "cells": 6}, "formation_energy_ev_per_atom": {"mean": -1.809, "standard_error": 0.012, "cells": 6}, "reuss_lower_bound_on_youngs_modulus_gpa": 136.478, "neighbours": {"Ca": {"N": {"number": 3.467, "median_distance_angstrom": 2.548}, "O": {"number": 2.911, "median_distance_angstrom": 2.452}}, "N": {"Ca": {"number": 0.722, "median_distance_angstrom": 2.548}, "Si": {"number": 2.653, "median_distance_angstrom": 1.73}}, "O": {"Ca": {"number": 0.985, "median_distance_angstrom": 2.452}, "Si": {"number": 1.842, "median_distance_angstrom": 1.658}}, "Si": {"N": {"number": 2.782, "median_distance_angstrom": 1.73}, "O": {"number": 1.189, "median_distance_angstrom": 1.658}}}, "spectrum": {"note": "Near and below the gap it includes the defect states that so fast a quench leaves.", "photon_energy_ev": [3.8, 4.3, 4.8, 5.3, 5.8, 6.3, 6.8, 7.3, 7.8], "epsilon_2": [0.001, 0.015, 0.048, 0.148, 0.396, 0.798, 1.36, 1.891, 2.488]}, "notes_on_the_results": {"remarks": ["HSE06's highest filled and lowest empty levels at Γ, which may be a defect's, lie 3.49, 4.10, 4.52, 4.27 eV apart in the cells. It puts the six levels on each side of the gap 0.96 eV further apart, on average, than r²SCAN does.", "Tauc's line is fitted to the cells' mean r²SCAN spectrum of independent electrons, raised by that much, where α is 30,000 to 200,000 cm⁻¹. α first reaches 10,000 cm⁻¹ at 4.95 eV and 100,000 cm⁻¹ at 6.20 eV.", "The cells' own indices are 1.864, 1.861, 1.907, 1.852, and those cells' mean density is 2.893 g/cm³."]}, "run_times": ["melt and quench on the learned potential PET-MAD-S 1.6 (with VASP's single points, to correct its pressure), 6 runs (98 to 101 atoms): 5,911 to 6,478 s each on 4 vCPUs (AMD EPYC).", "r²SCAN+rVV10 relaxation in VASP, 6 runs (98 to 101 atoms): 222 to 504 s each on 16 vCPUs (AMD EPYC, Intel Xeon).", "r²SCAN response to a field in VASP, 4 runs (98 to 101 atoms): 509 to 1,119 s each on 16 vCPUs (AMD EPYC, Intel Xeon).", "r²SCAN+rVV10 force constants in VASP, 4 runs (98 to 101 atoms): 393 to 934 s each on 16 vCPUs (AMD EPYC, Intel Xeon).", "r²SCAN+rVV10 elastic constants in VASP, 6 runs (98 to 101 atoms): 667 to 883 s each on 16 vCPUs (AMD EPYC, Intel Xeon).", "HSE06 levels in VASP, 4 runs (98 to 101 atoms): 98 to 161 s each on 16 vCPUs (AMD EPYC, Intel Xeon).", "r²SCAN optical spectrum in VASP, 4 runs (98 to 101 atoms): 424 to 709 s each on 16 vCPUs (AMD EPYC, Intel Xeon)."]}